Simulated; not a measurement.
{"formula": "Pb2TeSe", "space_group": "R-3m", "property": "Bader charges", "method": {"name": "r²SCAN+rVV10, with Bader's analysis of the density", "program": "our DFT code", "known_error": "In our tests on over 100 crystals, our DFT code's and VASP's mean charges of an element differed by 0.01 e in the median, and by about 0.3 e at most, in perchlorates, where our DFT code's match a calculation with all the electrons."}, "notes": ["A Bader charge is not an oxidation state: in a salt it's usually smaller, and in an alloy it also counts how the atoms share the space.", "Our own script averages the atoms' charges, and gives any maximum of the density on a bond between two like atoms of a non-metal or metalloid to those atoms.", "The values leave out spin–orbit coupling.", "The remaining notes are on the crystal's structure and ground state.", "The ground state's two gaps alone don't show whether spin–orbit coupling has inverted the bands.", "Without spin–orbit coupling, the gap in r²SCAN+rVV10 of a compound of Pb, Bi or Po can be far wider than the real one, as it is in PbTe and Bi₂Te₃.", "With spin–orbit coupling a gap in r²SCAN+rVV10 is usually too narrow, unless the bands are inverted, so it needn't be nearer the real one than the gap without."], "values": {"mean_charges_e": {"Pb": 0.86, "Te": -0.77, "Se": -0.94}, "mean_basin_volumes_Å3": {"Pb": 26.6, "Te": 39.8, "Se": 32.7}}, "structure": {"cell": {"a": 4.467, "c": 21.837}, "sites": [["Pb", "6c", 0, 0, 0.2445], ["Te", "3a", 0, 0, 0], ["Se", "3b", 0, 0, 0.5]], "relaxed_in": "r²SCAN+rVV10", "starting_structure": "a calculated one from the Materials Project"}, "ground_state": {"method": "r²SCAN+rVV10", "program": "our DFT code", "energy_above_hull_meV_per_atom": 8, "magnetic_order": "none"}, "run_times": {"this_property": ["Our DFT code, r²SCAN+rVV10 single point with Bader charges (4 atoms, 338 k-points): 16 s on 4 vCPUs (Intel Xeon)."]}}